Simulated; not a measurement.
{"step": "CH3O* → HCHO* + H*", "face": "NiSi₂(111)", "about": "Part of a network of reactions for the thermal atomic layer deposition of NiSi2 on itself. The slab was cut from the crystal at rev-vdW-DF2's lattice (a = 5.437 Å), and is 10.9 Å thick, with its lowest 50% of atoms held and Si outermost. In rev-vdW-DF2 it had the lowest surface energy of 18 endings of 9 low-index faces that aren't polar, each in its smallest cell, at chemical potentials midway between those of the film's equilibria with its two neighbouring solids. In rev-vdW-DF2's tests of this slab with Cl, CO and an adatom, a finer k-mesh than the energies' moved an energy of adsorption by up to 0.02 eV (2.5%), a wider cell (where the site was the same) by 0.009 eV (1.1%), and more held layers by 0.01 eV (1.2%), where the percentages are of those energies' mean size.", "method": "Plane-wave PAW DFT in our DFT code. rev-vdW-DF2 made the structures and vibrations, from starts that learned potentials proposed, and r²SCAN+rVV10, optB88-vdW and RPBE are single points on those structures. optB88-vdW is close kin to rev-vdW-DF2, so their agreement shows little, and RPBE has no dispersion, so it binds large fragments too weakly. A star marks what is adsorbed. Each fragment is alone in its cell on a clean face, where a film that grows is crowded and rough. Energies are electronic, with no zero-point energy unless they say so. The slab is Ni36Si72, with its lowest 54 atoms held, in a cell of 1.15 nm² by 27.5 Å, with a dipole correction. Its k-mesh is 2×2 shifted for structures and 3×3 shifted for energies, which are extrapolated from a Gaussian smearing of 0.2 eV. Each energy had a search for lower electronic states. rev-vdW-DF2's also tested for a magnet, and the other methods have spin only where it found one. Wavenumbers are with the slab held still, so by the reduced mass the stretch of a bond to one of its atoms is too low, by up to about half where that atom is much the lighter. Reactants and products are each at their lowest found, and apart, from runs that aren't among those timed here. Atoms count as bonded within 1.22 times the sum of their covalent radii plus 0.1 Å, and hollows of different stacking aren't told apart.", "search": "The learned potential PET-MAD began 18 scans and 40 guesses with the bonds half made, and refined the lowest, which it also tried at 24 other places. Another learned potential climbed from 32 copies of the lowest tops. DFT tried 2 of the lowest paths, and a lower one may exist. Moves between sites and conformers are taken to be faster than the step. One calculator jumped between all these structures, which is the likely cause of any warning on its trajectory's energy.", "known_errors": ["Against 15 barriers of small molecules on Ru, Rh, Ir and NiAl, derived from measurements (three are those of functionals that match molecular beams, one of them RPBE), the mean absolute error was 0.41 eV (46% of the mean size) in rev-vdW-DF2, 0.50 (55%) in r²SCAN+rVV10, 0.35 (39%) in optB88-vdW and 0.16 (18%) in RPBE. On average rev-vdW-DF2 put the 7 from the gas 0.56 eV (77%) too low, the 5 splittings on the surface 0.29 eV (31%) too low and the 3 recombinations 0.28 eV (22%) too high. In rev-vdW-DF2, 29 differences between them of over 0.2 eV (0.87 on average) were 58% off, and 86% had the right sign. So rev-vdW-DF2 missed our pass mark (0.2 eV and 25%, with differences under 50% off and 85% right in sign). RPBE met it. Trends between faces are barely tested. No measured case had a halogen, a precursor or a large ligand, or was on Mo or a silicide.", "A random 162 steps were searched again on PET-MAD alone, about three times as hard and from another seed. In rev-vdW-DF2 its top was over 0.1 eV lower (about 14% of a typical barrier) in 24, and that much higher in 11. Only 10 of the lower ones were converged saddles that lead to the products, and those were at most 0.5 eV lower.", "As a test of the program alone, VASP made r²SCAN+rVV10 single points on the same structures for 1099 steps of smaller fragments without spin. Its barriers differed from our DFT code's by a mean 0.004 eV (0.6% of their mean size), and by at most 0.03."], "outcome": "The top is a saddle that was converged on DFT's forces, with a negative curvature along its mode. DFT relaxations from its two sides gave the structures before and after it. Those could stop at 0.05 eV/Å, so either may be a shelf and no true minimum.", "top_above_the_reactants_eV": {"rev-vdW-DF2": 1.81, "r²SCAN+rVV10": 1.9, "optB88-vdW": 1.82, "RPBE": 1.85, "range": "0.09 eV, 5% of their mean size (0.09 eV without RPBE)"}, "reaction_energy_eV": {"rev-vdW-DF2": 0.73, "r²SCAN+rVV10": 0.74, "optB88-vdW": 0.69, "RPBE": 0.82, "range": "0.13 eV, 17% of their mean size (0.05 eV without RPBE)", "signs": "agree"}, "rates": {"about": "By transition-state theory, at kT/h over the highest in free energy of the top and the two sides, with no tunnelling, diffusion or count of equivalent paths. Where two fragments meet, a constant is per site, and is to be multiplied by both coverages. The adsorbate's atoms vibrate harmonically on a rigid slab, with imaginary modes and those under 50 cm⁻¹ raised to that, which understates the entropy of what is loosely bound.", "°C": [200, 300, 400], "forward": {"rev-vdW-DF2_zero_point_change_to_the_top_eV": -0.19, "rev-vdW-DF2_prefactor_over_the_top_at_300_°C_per_s": "1.5e+12", "log10_rate_constant_per_s": {"rev-vdW-DF2": [-5.2, -2.1, 0.1], "r²SCAN+rVV10": [-6.1, -2.9, -0.6], "optB88-vdW": [-5.3, -2.2, 0.0], "RPBE": [-5.6, -2.5, -0.2], "range": [0.9, 0.8, 0.7], "range_without_RPBE": [0.9, 0.8, 0.7]}}, "backward": {"rev-vdW-DF2_zero_point_change_to_the_top_eV": -0.07, "rev-vdW-DF2_prefactor_over_the_top_at_300_°C_per_s": "1.5e+13", "log10_rate_constant_per_s": {"rev-vdW-DF2": [2.3, 4.3, 5.7], "r²SCAN+rVV10": [1.5, 3.6, 5.1], "optB88-vdW": [1.9, 3.9, 5.3], "RPBE": [2.9, 4.8, 6.1], "range": [1.4, 1.2, 1.0], "range_without_RPBE": [0.8, 0.7, 0.6]}}}, "in_rev-vdW-DF2": {"apart": {"CH3O*": "O to 1 Si", "HCHO*": "C to 1 Si; O to 1 Si", "H*": "H to 1 Si"}, "along_the_path": {"before": {"eV_against_the_top_on_the_structures_mesh": -1.8, "parting_C1–H2_Å": 1.1, "bonded": "O to 1 Si"}, "top": {"eV_against_the_top_on_the_structures_mesh": 0.0, "parting_C1–H2_Å": 2.14, "bonded": "H to 1 Si; O to 1 Si"}, "after": {"eV_against_the_top_on_the_structures_mesh": -0.12, "parting_C1–H2_Å": 3.26, "bonded": "H to 1 Si; O to 1 Si"}}, "at_the_top": {"bonds_to_the_slab_Å": {"H2–Si(s)": [1.57], "O5–Si(s)": [1.81]}, "own_bonds_Å": {"C1–H3": 1.09, "C1–H4": 1.1, "C1–O5": 1.29}, "bader_charge_e": -0.97, "bader_charges_e": {"C1": 0.69, "H2": -0.55, "H3": 0.08, "H4": 0.09, "O5": -1.29}, "work_function_eV": {"clean": 4.74, "with_it": 4.28}, "moment_of_the_cell_μB": 0.3, "largest_move_of_a_slab_atom_Å": 0.14, "wavenumbers_cm-1": "285i 104 185 236 269 322 480 664 895 1178 1253 1449 1603 2938 3097", "structure_Å": "C1 0.00 0.00 2.41; H2 1.91 -0.43 1.54; H3 0.23 -0.37 3.41; H4 0.38 0.96 2.04; O5 -0.93 -0.61 1.77; Si(s) 2.36 -0.41 0.04; Si(s) -1.36 -0.41 0.02"}}, "run_times": ["a search for a fragment's poses with the learned potential PET-MAD (113 atoms): 415 s on 16 vCPUs (AMD EPYC).", "a search for a step's saddles with the learned potential PET-MAD (113 atoms): 3,554 s on 16 vCPUs (AMD EPYC).", "rev-vdW-DF2 search for a saddle and its ends in our DFT code, with the learned potential PET-MAD choosing the steps, 2 runs (113 atoms): 624 to 840 s each on 16 vCPUs (AMD EPYC).", "rev-vdW-DF2 relaxation of a slab in our DFT code (108 atoms): 33 s on 16 vCPUs (AMD EPYC).", "rev-vdW-DF2 single point on a slab in our DFT code, with a search for lower electronic states, 3 runs (108 to 113 atoms): 26 to 381 s each on 16 vCPUs (AMD EPYC).", "r²SCAN+rVV10 single point on a slab in our DFT code, with a search for lower electronic states (108 atoms): 128 s on 16 vCPUs (AMD EPYC).", "optB88-vdW single point on a slab in our DFT code, with a search for lower electronic states (108 atoms): 47 s on 16 vCPUs (AMD EPYC).", "RPBE single point on a slab in our DFT code, with a search for lower electronic states (108 atoms): 45 s on 16 vCPUs (AMD EPYC).", "searches for saddles and their ends with a learned potential, and not DFT (113 atoms): 29 s on one shared H100.", "r²SCAN+rVV10 single point on a slab in our DFT code, with a search for lower electronic states (113 atoms): 143 s on 32 vCPUs (AMD EPYC).", "optB88-vdW single point on a slab in our DFT code, with a search for lower electronic states (113 atoms): 462 s on 32 vCPUs (Intel Xeon).", "RPBE single point on a slab in our DFT code, with a search for lower electronic states (113 atoms): 122 s on 32 vCPUs (AMD EPYC).", "rev-vdW-DF2 force constants of an adsorbate by finite differences in our DFT code (113 atoms): 647 s on 16 vCPUs (AMD EPYC)."]}